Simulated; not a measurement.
{"conductor": "Rh (fcc)", "boundary": "Σ5 (001) twist boundary", "disorientation_deg": 36.9, "guest": "Ti", "series": ["The resistance that guests add to the Σ5 (001) twist boundary of Rh (fcc)", "The resistance that Ti adds to conductors' grain boundaries"], "method": "Landauer transmission at zero bias between two semi-infinite perfect crystals, from plane-wave PAW DFT in our DFT code, in r²SCAN, PBEsol and LAK (the meta-GGA of Lebeda, Aschebrock and Kümmel), all on one structure. The junction's potential comes from a slab of 140 atoms, with about 15 Å or more of each crystal, k-points that span 38 Å or more, a Gaussian smearing of 0.1 eV and no search for lower electronic states. Each crystal's potential comes from a bulk run of its own. The plane waves fade out smoothly around 450 eV in r²SCAN, 360 eV in PBEsol and 570 eV in LAK. The conductance per area, G, is averaged over the electrons' energies at 300 K, with the atoms at rest, and is summed over 430 inequivalent k-points in r²SCAN, which the program refined. With G₁ and G₂ the perfect crystals' ballistic conductances, the specific resistance is 1/G − (1/G₁ + 1/G₂)/2, a formula that takes the arriving electrons' directions to be randomised. 1 fΩ m² is 10⁻¹⁵ Ω m². Those sizes and methods are of the cell with 2.77 guests per nm². The clean boundary has the same cutoffs, in its own repeat.", "structure_found_by": "The clean boundary is flat, ordered and at 0 K. 1,241 trials on interatomic potentials, ranked by the learned potential PET-MAD, proposed its forms. r²SCAN relaxed the best in a periodic bicrystal, whose boundaries are about 15 Å apart, and this is the lowest that ended soundly, or the simplest that ties with it. It was then set between two perfect crystals at r²SCAN's lattice, which were held at the offset of that bicrystal's grains, and r²SCAN relaxed the 23 Å between them again, in a slab with about 7 Å or more of each. At 1.38 guests per nm², a learned potential proposed the guest's sites, r²SCAN relaxed 13 of them, and the lowest sound one was taken. Each denser cell starts from that site in a smaller repeat, with no new search, so it needn't be the lowest form at its coverage, and whether it would form wasn't calculated. Every cell was relaxed as a bicrystal with guests at one of its two boundaries, whose grains could part and slide, and then between perfect crystals as the clean one was. The guests are an ordered array, and not a random one. The dilute guest had no moment over 0.1 μB, so no cell has spin.", "tests": "On 15 ordered grain boundaries in 11 conductors, 25 Å of each crystal in the slab changed the resistance by at most 0.5%. Relaxing a region about 10 Å thicker around each of those boundaries changed its resistance by at most 2%. As a second code, SIESTA with TBtrans repeated 200 of our smaller ordered boundaries in PBEsol, on the same structures and by the same formula. Of those, 95 had a guest, and 183 were drawn at random. It gave no result on 2 more. Our DFT code's whole resistance differed from SIESTA's by a median 1.3%, and by at most 20%. In seven null tests, in which the guest was the host's own atom in a shaken supercell, the resistance came within 1.5% of the clean boundary's, and our margin for a real change is twice that. Without the refined run, what the guests add in the main method moved by a median 0.2% of the clean boundary's resistance, and by at most 3%, in 51 cells of 19 cases. A null test at copper's coherent twin was then 3.6% off, so without that run the margin is 7% at a boundary that reflects under a tenth.", "lab_check": "We found no usable measurement of what a known amount of an impurity adds to a boundary's resistance. On elemental metals' clean boundaries this method missed its lab check, as in earlier studies, since real polycrystals resisted up to several times as much.", "the_dilute_site": {"about": "In r²SCAN, PBEsol and RPBE, on r²SCAN's structures, scaled to each method's lattice, at a fixed length and at 0 K. A negative energy favours the boundary over the guest's lowest site in the bulk. In 20 tests, twice the area moved such an energy by about 0.04 eV on average (3 to 6% of the mean size), and by 0.2 eV at most. The lab check above isn't of these energies.", "sort": "in place of Rh", "distance_from_the_boundary's_plane_A": 2.89, "segregation_energy_eV": {"r²SCAN": -0.16, "PBEsol": -0.16, "RPBE": -0.14}}, "by_coverage": [{"guests_per_nm2": 1.38, "guests'_spacing_along_their_rows_and_between_those_A": [8.5, 8.5], "doubts": ["Some of these results are doubtful; see the notes after them."], "results": {"r²SCAN": {"specific_resistance_fOhm_m2": 0.448, "conductance_per_fOhm_m2": 1.152, "perfect_crystal's_ballistic_conductance_per_fOhm_m2": 2.38, "percent_of_channels_reflected": 51.6, "percent_that_must_reflect_for_want_of_a_channel_at_the_same_wavevector_of_this_cell": 3.0, "program's_estimate_of_the_k_sum's_error_in_the_conductance_percent": 0.9}, "PBEsol": {"specific_resistance_fOhm_m2": 0.472, "conductance_per_fOhm_m2": 1.118, "perfect_crystal's_ballistic_conductance_per_fOhm_m2": 2.37, "percent_of_channels_reflected": 52.7, "percent_that_must_reflect_for_want_of_a_channel_at_the_same_wavevector_of_this_cell": 3.0, "program's_estimate_of_the_k_sum's_error_in_the_conductance_percent": 1.0}, "LAK": {"specific_resistance_fOhm_m2": 0.421, "conductance_per_fOhm_m2": 1.193, "perfect_crystal's_ballistic_conductance_per_fOhm_m2": 2.4, "percent_of_channels_reflected": 50.3, "percent_that_must_reflect_for_want_of_a_channel_at_the_same_wavevector_of_this_cell": 3.0, "program's_estimate_of_the_k_sum's_error_in_the_conductance_percent": 1.0}}, "clean_boundary's_specific_resistance_fOhm_m2": {"r²SCAN": 0.398, "PBEsol": 0.421, "LAK": 0.375}, "added_resistance_fOhm_m2": {"r²SCAN": 0.05, "PBEsol": 0.05, "LAK": 0.046}, "added_as_percent_of_the_clean": {"r²SCAN": 12, "PBEsol": 12, "LAK": 12}, "agreement": "All 3 methods with a value have it raise the resistance, by 12%.", "in_r²SCAN": {"guest's_neighbours_within_1.25_times_its_shortest_bonds_A": {"Rh": [2.6, 2.6, 2.62, 2.63, 2.66, 2.67, 2.71, 2.72, 2.72, 2.74, 2.75, 2.75]}, "widening_over_the_clean_boundary_A": 0.0, "grains'_slide_from_the_start_A": 0.11, "largest_change_in_a_distance_under_3.5_A_from_the_start_A": 0.09, "guest's_Bader_charge_e": 1.56}, "notes_on_the_results": {"doubts": ["In r²SCAN and PBEsol and LAK this cell or the clean one lacks the second, refined self-consistent run, so their difference is less sure."]}}, {"guests_per_nm2": 2.77, "guests'_spacing_along_their_rows_and_between_those_A": [6.0, 6.0], "doubts": ["Some of these results are doubtful; see the notes after them."], "results": {"r²SCAN": {"specific_resistance_fOhm_m2": 0.505, "conductance_per_fOhm_m2": 1.08, "perfect_crystal's_ballistic_conductance_per_fOhm_m2": 2.38, "percent_of_channels_reflected": 54.6, "percent_that_must_reflect_for_want_of_a_channel_at_the_same_wavevector_of_this_cell": 5.0, "program's_estimate_of_the_k_sum's_error_in_the_conductance_percent": 0.8}, "PBEsol": {"specific_resistance_fOhm_m2": 0.524, "conductance_per_fOhm_m2": 1.056, "perfect_crystal's_ballistic_conductance_per_fOhm_m2": 2.36, "percent_of_channels_reflected": 55.3, "percent_that_must_reflect_for_want_of_a_channel_at_the_same_wavevector_of_this_cell": 5.0, "program's_estimate_of_the_k_sum's_error_in_the_conductance_percent": 0.8}, "LAK": {"specific_resistance_fOhm_m2": 0.482, "conductance_per_fOhm_m2": 1.112, "perfect_crystal's_ballistic_conductance_per_fOhm_m2": 2.4, "percent_of_channels_reflected": 53.6, "percent_that_must_reflect_for_want_of_a_channel_at_the_same_wavevector_of_this_cell": 4.0, "program's_estimate_of_the_k_sum's_error_in_the_conductance_percent": 0.8}}, "clean_boundary's_specific_resistance_fOhm_m2": {"r²SCAN": 0.398, "PBEsol": 0.421, "LAK": 0.375}, "added_resistance_fOhm_m2": {"r²SCAN": 0.107, "PBEsol": 0.103, "LAK": 0.107}, "added_as_percent_of_the_clean": {"r²SCAN": 27, "PBEsol": 24, "LAK": 28}, "agreement": "All 3 methods with a value have it raise the resistance, by 24% to 28%.", "in_r²SCAN": {"guest's_neighbours_within_1.25_times_its_shortest_bonds_A": {"Rh": [2.6, 2.62, 2.64, 2.66, 2.67, 2.68, 2.69, 2.7, 2.76, 2.76, 2.77, 2.77]}, "widening_over_the_clean_boundary_A": 0.01, "grains'_slide_from_the_start_A": 0.64, "largest_change_in_a_distance_under_3.5_A_from_the_start_A": 0.6, "guest's_Bader_charge_e": 1.57}, "notes_on_the_results": {"doubts": ["From its start at the searched site the grains slid by 0.6 Å, and neighbours' distances changed by up to 0.6 Å. So the boundary has changed its form, and the added resistance includes that.", "In r²SCAN and PBEsol and LAK this cell or the clean one lacks the second, refined self-consistent run, so their difference is less sure."]}}], "the_boundary": {"about": "In r²SCAN, for the clean boundary in the periodic bicrystal. A bond joins atoms within 3.24 Å. An atom is disturbed if its neighbours lie, as a root mean square, over a tenth of the shortest bond from their places in either grain.", "lattice_constants_A": [3.801, 3.801, 3.801], "energy_J_m2": 1.203, "excess_volume_A3_per_A2": 0.25, "repeat's_area_A2": 36.1, "the_boundary's_plane_is": "no mirror or glide plane", "disturbed_atoms_per_nm2": 27.7, "net_bonds_missing_per_nm2": 22.2, "shortest_distances_A": {"bicrystal": {"Rh–Rh": 2.46}, "bulk": {"Rh–Rh": 2.69}}}, "structure_at_2.77_guests_per_nm2": {"guest's_place_among_the_atoms_between_counted_from_0": 24, "repeat_in_the_plane_A": [[6.0093, 0.0, 0.0], [0.0, 6.0093, 0.0]], "lower_crystal": {"fills_the_heights_below_A": 2.976, "vectors_A": [[-1.2019, 2.4037, 0.0], [-2.4037, -1.2019, 0.0], [1.8028, -0.6009, 1.9003]], "atoms_A": [["Rh", 4.809, 2.409, 7.727]]}, "atoms_between_A": [["Rh", 1.205, 3.612, 3.924], ["Rh", 4.809, 2.412, 3.927], ["Rh", 2.404, 1.207, 3.927], ["Rh", 0.004, 0.006, 3.927], ["Rh", 3.608, 4.812, 3.927], ["Rh", 3.005, 3.007, 5.825], ["Rh", 0.6, 1.812, 5.825], ["Rh", 4.21, 0.607, 5.817], ["Rh", 1.81, 5.412, 5.826], ["Rh", 5.415, 4.217, 5.825], ["Rh", -0.004, 6.004, 7.718], ["Rh", 3.597, 4.822, 7.718], ["Rh", 4.825, 2.403, 7.719], ["Rh", 2.416, 1.223, 7.719], ["Rh", 1.205, 3.613, 7.734], ["Rh", 2.994, 3.017, 9.626], ["Rh", 4.212, 0.605, 9.633], ["Rh", 1.805, 5.404, 9.626], ["Rh", 0.609, 1.823, 9.63], ["Rh", 5.423, 4.214, 9.63], ["Rh", 4.794, 2.458, 11.521], ["Rh", 2.371, 1.198, 11.532], ["Rh", 0.057, 0.016, 11.538], ["Rh", 3.612, 4.773, 11.547], ["Ti", 1.207, 3.627, 11.65], ["Rh", 4.226, 0.614, 13.289], ["Rh", 0.545, 1.81, 13.389], ["Rh", 5.397, 4.258, 13.422], ["Rh", 3.028, 2.939, 13.436], ["Rh", 1.868, 5.456, 13.489], ["Rh", 5.255, 2.812, 15.553], ["Rh", 1.721, 1.65, 15.596], ["Rh", 0.433, 5.256, 15.615], ["Rh", 2.853, 4.101, 15.64], ["Rh", 4.066, 0.435, 15.708], ["Rh", 1.058, 3.449, 17.475], ["Rh", 5.881, 1.045, 17.48], ["Rh", 4.661, 4.64, 17.491], ["Rh", 3.479, 2.259, 17.491], ["Rh", 2.256, 5.872, 17.502], ["Rh", 2.86, 4.048, 19.393], ["Rh", 0.463, 5.25, 19.393], ["Rh", 5.277, 2.854, 19.393], ["Rh", 1.658, 1.659, 19.394], ["Rh", 4.072, 0.45, 19.4], ["Rh", 4.666, 4.656, 21.297], ["Rh", 3.468, 2.25, 21.298], ["Rh", 2.267, 5.858, 21.298], ["Rh", 1.064, 3.456, 21.297], ["Rh", 5.872, 1.048, 21.297], ["Rh", 1.664, 1.652, 23.2], ["Rh", 0.463, 5.257, 23.2], ["Rh", 5.271, 2.854, 23.199], ["Rh", 4.069, 0.449, 23.2], ["Rh", 2.867, 4.054, 23.201], ["Rh", 3.468, 2.253, 25.095], ["Rh", 2.266, 5.859, 25.095], ["Rh", 1.064, 3.455, 25.096], ["Rh", 5.872, 1.051, 25.095], ["Rh", 4.67, 4.657, 25.095]], "upper_crystal": {"fills_the_heights_above_A": 26.044, "vectors_A": [[-2.4037, 1.2019, 0.0], [-1.2019, -2.4037, 0.0], [1.8028, 0.6009, 1.9003]], "atoms_A": [["Rh", -0.137, 7.061, 21.293]]}}, "run_times": ["r²SCAN relaxation between two leads, in our DFT code (100 atoms): 15 s on one H200.", "r²SCAN relaxation of a bicrystal and its third vector, in our DFT code (150 atoms): 22 s on one H100.", "r²SCAN relaxation of a bicrystal and its third vector, in our DFT code (150 atoms): 110 s on 32 vCPUs (Intel Xeon).", "r²SCAN relaxation between two leads, in our DFT code, 2 runs (100 to 200 atoms): 17 to 30 s each on one H100.", "r²SCAN transmission in our DFT code, 2 runs (140 to 280 atoms): 103 to 361 s each on one H100.", "PBEsol transmission in our DFT code, 3 runs (140 to 280 atoms): 100 to 244 s each on one H100.", "LAK transmission in our DFT code, 2 runs (140 to 280 atoms): 127 to 312 s each on one H100.", "r²SCAN transmission in our DFT code (140 atoms): 1,880 s on 32 vCPUs (Intel Xeon).", "LAK transmission in our DFT code (140 atoms): 3,527 s on 32 vCPUs (Intel Xeon).", "r²SCAN relaxation of a bicrystal and its third vector, in our DFT code, 2 runs (75 atoms): 55 to 1,026 s each on 16 vCPUs (AMD EPYC, Intel Xeon)."]}